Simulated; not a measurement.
{"formula": "Zr5Co2Ga", "space_group": "I4/mcm", "property": "relaxed structure and formation energy", "method": {"name": "r²SCAN", "program": "dft", "known_error": "On magnetic metals in our tests, it missed measured formation enthalpies by 0.08 eV per atom and volumes by 2% on average. Its competing phases and elements may have used any of our builds. Put on one zero, their energies agreed within 0.13 meV per atom in nine of ten, but about one magnetic run in fifty ended in another state."}, "notes": ["A learned potential took the relaxation's first steps, and DFT finished it. No distortion of lower symmetry was looked for, except any that an order of spins or orbitals brings, so the crystal may be unstable against one.", "The hull is built from a list of measured and predicted phases of these elements, in the same method. Most of those were relaxed by a learned potential and then loosely by DFT, which in a few left the potential's cell as it was.", "In our tests the cohesive energies of 22 transition metals missed by 0.4 eV per atom on average, and a compound carries its elements' errors in proportion.", "The states at the Fermi level are averaged over about 0.1 eV.", "A label such as Zr1 counts that element's sites, in the structure's order.", "The formation energy is relative to ω-Zr (lower in r²SCAN than its usual form), ferromagnetic fcc Co (lower in r²SCAN than its usual form) and α-Ga.", "Our list of phases has no other structure of this formula, so none was compared.", "r²SCAN puts the magnetic metals Cr, Fe and Co too low in energy beside many of their compounds, so one that has been made can seem unstable, most of all where that element is among its competing phases. In our tests, the formation energies of CoSb, Co₂P, Zr₂Co, HfCo₂, FeGe, FeSi and Cr₃Si lay about 0.1 to 0.2 eV per atom above measured ones, but those of Pt's alloys with Cr or Fe (CrPt₃, FePt, FePt₃ and Fe₃Pt) lay about as far below."], "caution": "Some of these results are doubtful; see the notes after them.", "values": {"formation_energy_eV_per_atom": -0.263, "energy_above_hull_meV_per_atom": 95, "cohesive_energy_eV_per_atom": 5.36, "band_gap_eV": 0.0, "states_at_fermi_level_per_eV_per_atom": 0.83, "unenhanced_sommerfeld_coefficient_mJ_per_K2_per_mol_of_atoms": 1.96, "density_g_per_cm3": 7.09, "volume_Å3_per_atom": 18.85, "magnetic_order": "antiferromagnetic", "kind_of_order_is_decided_in_this_method": true, "net_moment_μB_per_formula_unit": 0.0, "dimensions_of_bonding": 3, "is_polar": false, "nearest_neighbours_Å": {"Co–Co": 2.64, "Zr–Co": 2.65, "Zr–Ga": 2.89}, "neighbours": {"Zr1": "4 Co at 2.84 Å, 2 Ga at 2.89 Å and 8 Zr at 3.17 Å", "Zr2": "3 Co (2 at 2.65 and 1 at 2.71 Å), 2 Ga at 3.00 Å and 7 Zr at 3.15 to 3.41 Å", "Co": "1 Co at 2.64 Å and 8 Zr (4 at 2.65, 2 at 2.71 and 2 at 2.84 Å)", "Ga": "10 Zr (2 at 2.89 and 8 at 3.00 Å)"}, "lowest_mixture_of_other_formulas": [{"formula": "ZrCo", "space_group": "Pm-3m", "share_of_atoms": 0.5, "formation_energy_eV_per_atom": -0.318, "structure_is_from": "the Materials Project"}, {"formula": "Zr2Ga", "space_group": "I4/mcm", "share_of_atoms": 0.375, "formation_energy_eV_per_atom": -0.53, "structure_is_from": "the Materials Project"}, {"formula": "Zr", "share_of_atoms": 0.125}], "energy_above_that_mixture_meV_per_atom": 95}, "structure": {"cell": {"a": 7.222, "c": 11.565}, "sites": [["Zr", "4c", 0, 0, 0], ["Zr", "16l", 0.1584, 0.6584, 0.1405], ["Co", "8h", 0.3708, 0.8708, 0], ["Ga", "4a", 0, 0, 0.25]], "relaxed_in": "r²SCAN", "before_relaxation": {"source": "a calculated one from the Alexandria database", "space_group": "I4/mcm", "cell": {"a": 7.185, "c": 11.767}, "sites": [["Zr", "4c", 0, 0, 0], ["Zr", "16l", 0.1592, 0.6592, 0.1414], ["Co", "8h", 0.3727, 0.8727, 0], ["Ga", "4a", 0, 0, 0.25]]}}, "notes_on_the_results": {"notes": ["DFT often gives a metal weak moments that the real one lacks, so this one's may not be real."]}, "run_times": {"relaxation_and_ground_state": ["The learned potential PET-OMat, first guess at the structure, which DFT may not use (16 atoms): 10 s on 4 vCPUs (AMD EPYC).", "r²SCAN single point, 7 runs (16 atoms): from 17 s (5×5×5 k-mesh, light settings) to 53 s (32 k-points, spin-polarised) on 4 vCPUs (Intel Xeon), summing to 4.0 min.", "r²SCAN single point, 8 runs (spin-polarised): from 13 s (16 atoms, 5×5×5 k-mesh, light settings) to 62 s (32 atoms, 64 k-points, light settings) on 16 vCPUs, summing to 4.9 min.", "r²SCAN relaxation, 3 runs: from 7 s (16 atoms, 5×5×5 k-mesh, 4 steps) to 2.3 min (32 atoms, 64 k-points, spin-polarised, 5 steps) on 16 vCPUs, summing to 2.8 min.", "r²SCAN single point with band energies (32 atoms, 150 k-points, bands at 107 k-points, spin-polarised): 4.5 min on 16 vCPUs (Intel Xeon).", "Together these used 3.5 vCPU-hours."]}}